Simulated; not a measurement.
{"material": "ErAu on AlGaN₂(10-10)", "family": "contacts to nitride semiconductors", "design": {"semiconductor": "AlGaN2", "face": "(10-10)", "contact": "ErAu"}, "name": "ErAu on AlGaN₂(10-10)", "semiconductor": "AlGaN2", "semiconductor_face": "(10-10)", "contact": "ErAu", "contact_structure": "relaxed from COD 1510124", "contact_space_group": "Pm-3m", "spin": "none, so any magnetic order is left out", "terminating_element": null, "segregated_element": null, "method": "Periodic cells of alternating semiconductor and contact, each with two interfaces and its own orientation of the contact, which takes the strain. The learned potential PET-MAD chose each cell's endings and arrangement. Our DFT code then relaxed all but the semiconductor's middle in r²SCAN (PAW, 480 eV). That build's own runs of the bulk crystals set its energies and levels against tables of the crystals' lattices, energies of formation and HSE06 band edges. A barrier joins r²SCAN's Fermi level to the bulk's HSE06 band edges through the electrostatic potential in that middle, with spin–orbit coupling in the valence edge. It is the named face's, and the interface energy is the mean of that face's and the opposite one's. The interface energy is against the bulk semiconductor and the strained contact, whose strain energy is the learned potential's, at the chemical potentials given, which are in the middle of any range that is left free, and against the pure element for any added atoms. That with no reservoir has each cell at the potentials that favour it least, of those that the two crystals allow with the difference between the two mixed elements held as given. A relaxation has settled once its forces are under 0.12 eV/Å and the next step promises under 0.03 eV, or once they are under 0.35 eV/Å and two steps have gained under 0.03 eV.", "check_against_measurements": {"summary": "This method failed its comparison with measurements on such contacts. Against published electron barriers of 13 contacts on GaN and AlN, it was 1.16 eV off (root mean square), though studies of n-type and p-type layers differ by more than that among themselves. Within one study, the difference between two contacts was 1.00 eV off, which is worse than the 0.42 eV of predicting none. AlGaN₂, BN, most compounds and interface energies are unchecked. That comparison came before the search was made to favour stoichiometric faces, and a rerun of most of its cases was still worse than predicting none. The calculated gaps of GaN and AlN are 3.15 and 5.61 eV, against a measured 3.43 (Liu et al., MRS Proceedings) and 6.02 (Physical Review B 82, 075208, 2010). So these values are this method's, and aren't known to be a real contact's.", "properties": {}}, "notes": ["this face is nonpolar, but the ordered crystal's two sides differ, so the barrier is one side's, and is rough, as the potential's slope in the semiconductor's middle is followed in a straight line to the face", "the 4f electrons of Er are held in the core, as for a trivalent atom", "every interface is clean and at 0 K; the search lets the outer 3 to 4 Å of each crystal mix, which for a reactive metal can take up most or all of the contact, as that may be only 11 Å thick", "the search is short and can miss the lowest arrangement, and the barriers have no image lowering or band bending", "the k-mesh is shifted to leave out the zone's centre, so states at a band's very edge aren't sampled; a negative barrier means that the Fermi level lies in the band, and its size is rough", "VASP supplied the band edges' small steps from the k-mesh to the true extrema, and the spin–orbit shift", "the learned potential was given Y in place of Er", "the two mixed elements' chemical potentials differ as the energies of formation of AlN and GaN do, or as nearly as the contact allows", "in choosing the cells, any more or less N than a stoichiometric face has was priced at whichever end of the semiconductor's range of chemical potentials favours it least", "AlGaN₂ is an ordered crystal, which stands for the alloy with equal parts"], "caution": "Some of these results are doubtful; see the notes after them.", "electron_barrier_eV": 1.67, "hole_barrier_eV": 2.51, "hse06_band_gap_eV": 4.18, "interface_energy_J_per_m2": 0.21, "interface_energy_with_no_reservoir_J_per_m2": 0.79, "values_are": "means over the cells", "cells_without_a_result": 0, "barrier_standard_error_eV": 0.27, "barrier_standard_error_is": "from the 0.27 eV by which such a contact's cells usually scatter", "chemical_potentials_against_the_elements_eV": {"Al": -2.6, "Ga": -0.65, "N": -0.65, "Er": -0.94, "Au": -0.94}, "cells": [{"contact_face": "(100)", "contact_strains_percent": [1.9, -5.6], "area_angstrom2": 48.1, "formula": "Al27Au13Er16Ga28N56", "electron_barrier_eV": 1.67, "hole_barrier_eV": 2.51, "interface_energy_J_per_m2": 0.21, "rough_electron_barrier_at_the_opposite_face_eV": 1.51, "k_mesh": [6, 4, 1], "largest_force_eV_per_angstrom": 0.104, "relaxation_settled": true, "thickest_mixed_layer_angstrom": 3.6, "contact_atoms": 29, "contact_atoms_over_3.6_angstrom_from_the_semiconductors": 13, "structure_from_the_learned_potential": {"lattice_angstrom": [[0.0, 5.098, 0.0], [-9.436, 0.0, 0.0], [2.838, -1.562, 39.46]], "species": ["Au", "Au", "Au", "Au", "Er", "Er", "Ga", "Er", "Er", "N", "Ga", "N", "Al", "N", "N", "N", "Al", "Al", "N", "N", "Ga", "Ga", "N", "Ga", "Al", "Al", "N", "N", "Al", "N", "N", "N", "N", "Ga", "Ga", "Ga", "Al", "N", "Al", "N", "Al", "N", "Ga", "N", "Ga", "N", "Ga", "N", "Al", "N", "Al", "N", "Al", "N", "Ga", "N", "Ga", "N", "Ga", "N", "Al", "N", "Al", "N", "Al", "N", "Ga", "N", "Ga", "N", "Ga", "N", "Al", "N", "Al", "N", "Al", "N", "Ga", "N", "Ga", "N", "Ga", "N", "Al", "N", "Al", "N", "Al", "N", "Ga", "N", "Ga", "N", "Ga", "N", "Al", "N", "Al", "Al", "N", "N", "Ga", "N", "N", "Ga", "Ga", "N", "N", "Al", "Al", "N", "N", "Al", "N", "Ga", "N", "N", "Er", "Er", "Er", "Er", "Au", "Au", "Ga", "Au", "Au", "Au", "Er", "Er", "Er", "Er", "Au", "Au", "Au", "Au", "Er", "Er", "Er", "Er"], "cartesian_positions_angstrom": [[-3.196, 4.539, -16.97], [-7.884, 4.685, -16.318], [-5.371, 2.686, -16.317], [-1.01, 2.779, -16.072], [-1.33, 0.254, -14.802], [-4.986, 0.189, -14.763], [-7.52, 0.315, -13.824], [-3.153, 2.738, -13.465], [-8.988, 2.81, -13.412], [-3.164, 0.348, -13.379], [-6.101, 2.781, -13.293], [-9.313, 0.464, -13.126], [-3.142, 5.11, -11.449], [-3.142, 3.213, -11.354], [-9.428, 3.225, -11.305], [-6.299, 3.189, -11.322], [-0.001, 5.115, -11.3], [-6.302, 5.06, -11.27], [-4.707, 0.579, -10.495], [-1.597, 0.591, -10.477], [-1.572, 2.551, -10.437], [-4.704, 2.537, -10.441], [-7.856, 0.584, -10.409], [-7.865, 2.536, -10.389], [-1.584, 5.102, -8.634], [-4.709, 5.095, -8.629], [-4.72, 3.203, -8.64], [-1.576, 3.207, -8.631], [-7.862, 5.094, -8.582], [-7.859, 3.205, -8.602], [-3.149, 0.579, -7.731], [-6.278, 0.576, -7.723], [-0.011, 0.579, -7.725], [-3.145, 2.544, -7.715], [-0.01, 2.544, -7.706], [-6.281, 2.54, -7.703], [-6.286, 0.007, -5.891], [-6.289, 3.212, -5.904], [-3.145, 0.008, -5.897], [-3.146, 3.211, -5.91], [-9.439, 0.008, -5.893], [-9.437, 3.212, -5.904], [-7.864, 2.55, -4.994], [-7.864, 0.584, -4.994], [-4.718, 2.55, -4.994], [-4.718, 0.584, -4.994], [-1.573, 2.55, -4.994], [-1.573, 0.584, -4.994], [-4.718, 0.012, -3.178], [-4.718, 3.217, -3.178], [-1.573, 0.012, -3.178], [-1.573, 3.217, -3.178], [-7.864, 0.012, -3.178], [-7.864, 3.217, -3.178], [-6.291, 2.55, -2.27], [-6.291, 0.584, -2.27], [-3.145, 2.55, -2.27], [-3.145, 0.584, -2.27], [-9.436, 2.55, -2.27], [-9.436, 0.584, -2.27], [-3.145, 0.012, -0.454], [-3.145, 3.217, -0.454], [-9.436, 0.012, -0.454], [-9.436, 3.217, -0.454], [-6.291, 0.012, -0.454], [-6.291, 3.217, -0.454], [-4.718, 2.55, 0.454], [-4.718, 0.584, 0.454], [-1.573, 2.55, 0.454], [-1.573, 0.584, 0.454], [-7.864, 2.55, 0.454], [-7.864, 0.584, 0.454], [-1.573, 0.012, 2.27], [-1.573, 3.217, 2.27], [-7.864, 0.012, 2.27], [-7.864, 3.217, 2.27], [-4.718, 0.012, 2.27], [-4.718, 3.217, 2.27], [-3.145, 2.55, 3.178], [-3.145, 0.584, 3.178], [-9.436, 2.55, 3.178], [-9.436, 0.584, 3.178], [-6.291, 2.55, 3.178], [-6.291, 0.584, 3.178], [-9.436, 0.012, 4.994], [-9.436, 3.217, 4.994], [-6.291, 0.012, 4.994], [-6.291, 3.217, 4.994], [-3.145, 0.012, 4.994], [-3.145, 3.217, 4.994], [-1.575, 2.55, 5.882], [-1.574, 0.588, 5.913], [-7.863, 2.552, 5.895], [-7.862, 0.588, 5.904], [-4.716, 2.553, 5.898], [-4.718, 0.587, 5.916], [-7.859, 5.105, 7.705], [-1.581, 3.221, 7.686], [-4.708, 5.106, 7.728], [-1.58, 5.113, 7.726], [-4.716, 3.212, 7.722], [-7.862, 3.211, 7.724], [-0.023, 2.561, 8.593], [-9.42, 0.601, 8.628], [-6.296, 0.577, 8.64], [-3.134, 2.561, 8.618], [-6.283, 2.541, 8.631], [-3.15, 0.598, 8.674], [-0.139, 3.261, 10.383], [-6.286, 5.05, 10.411], [0.0, 5.114, 10.414], [-3.058, 3.26, 10.403], [-6.263, 3.178, 10.437], [-3.118, 5.13, 10.506], [-1.513, 0.618, 11.384], [-1.597, 2.598, 11.457], [-4.775, 0.374, 11.526], [-7.857, 0.319, 11.592], [-7.965, 2.684, 11.663], [-4.57, 2.699, 11.792], [-6.172, 0.237, 13.36], [-0.756, 0.278, 13.485], [-2.452, 2.918, 13.974], [-7.088, 2.816, 14.389], [-4.744, 2.715, 15.253], [-2.955, 0.319, 15.647], [-0.172, 2.699, 15.521], [-7.583, 0.284, 15.93], [-5.07, 0.165, 17.596], [-2.635, 2.836, 17.177], [-0.481, 0.27, 17.533], [-7.428, 2.836, 17.397], [-5.024, 2.651, 19.076], [-2.786, 0.651, 19.472], [-0.362, 2.798, 19.267], [-7.423, 0.543, 19.407], [-5.136, 0.574, 21.763], [-2.87, 3.189, 20.942], [-0.335, 0.446, 21.261], [-7.258, 3.1, 20.954]]}, "structure_relaxed_in_r2scan": {"lattice_angstrom": [[0.0, 5.098, 0.0], [-9.436, 0.0, 0.0], [2.834, -1.547, 39.111]], "species": ["Au", "Au", "Au", "Au", "Er", "Er", "Ga", "Er", "Er", "N", "Ga", "N", "Al", "N", "N", "N", "Al", "Al", "N", "N", "Ga", "Ga", "N", "Ga", "Al", "Al", "N", "N", "Al", "N", "N", "N", "N", "Ga", "Ga", "Ga", "Al", "N", "Al", "N", "Al", "N", "Ga", "N", "Ga", "N", "Ga", "N", "Al", "N", "Al", "N", "Al", "N", "Ga", "N", "Ga", "N", "Ga", "N", "Al", "N", "Al", "N", "Al", "N", "Ga", "N", "Ga", "N", "Ga", "N", "Al", "N", "Al", "N", "Al", "N", "Ga", "N", "Ga", "N", "Ga", "N", "Al", "N", "Al", "N", "Al", "N", "Ga", "N", "Ga", "N", "Ga", "N", "Al", "N", "Al", "Al", "N", "N", "Ga", "N", "N", "Ga", "Ga", "N", "N", "Al", "Al", "N", "N", "Al", "N", "Ga", "N", "N", "Er", "Er", "Er", "Er", "Au", "Au", "Ga", "Au", "Au", "Au", "Er", "Er", "Er", "Er", "Au", "Au", "Au", "Au", "Er", "Er", "Er", "Er"], "cartesian_positions_angstrom": [[-3.184, 4.536, -16.861], [-7.846, 4.726, -16.275], [-5.342, 2.704, -16.215], [-0.988, 2.809, -15.991], [-1.347, 0.284, -14.73], [-5.013, 0.212, -14.732], [-7.523, 0.338, -13.773], [-3.204, 2.734, -13.49], [-9.039, 2.811, -13.404], [-3.199, 0.419, -13.356], [-6.147, 2.813, -13.299], [-9.319, 0.505, -13.091], [-3.148, 5.116, -11.452], [-3.136, 3.216, -11.385], [-9.423, 3.232, -11.304], [-6.296, 3.193, -11.312], [-0.002, 5.118, -11.289], [-6.303, 5.064, -11.274], [-4.708, 0.578, -10.48], [-1.602, 0.594, -10.462], [-1.573, 2.553, -10.459], [-4.697, 2.538, -10.458], [-7.854, 0.585, -10.394], [-7.862, 2.538, -10.4], [-1.586, 5.103, -8.639], [-4.708, 5.098, -8.637], [-4.713, 3.204, -8.64], [-1.577, 3.209, -8.633], [-7.862, 5.097, -8.587], [-7.859, 3.208, -8.596], [-3.149, 0.582, -7.724], [-6.276, 0.578, -7.717], [-0.012, 0.582, -7.72], [-3.143, 2.546, -7.72], [-0.01, 2.546, -7.714], [-6.279, 2.541, -7.712], [-6.286, 0.007, -5.896], [-6.288, 3.211, -5.902], [-3.146, 0.009, -5.902], [-3.146, 3.211, -5.907], [-9.44, 0.008, -5.898], [-9.438, 3.212, -5.902], [-7.864, 2.55, -4.994], [-7.864, 0.584, -4.994], [-4.718, 2.55, -4.994], [-4.718, 0.584, -4.994], [-1.573, 2.55, -4.994], [-1.573, 0.584, -4.994], [-4.718, 0.012, -3.178], [-4.718, 3.217, -3.178], [-1.573, 0.012, -3.178], [-1.573, 3.217, -3.178], [-7.864, 0.012, -3.178], [-7.864, 3.217, -3.178], [-6.291, 2.55, -2.27], [-6.291, 0.584, -2.27], [-3.145, 2.55, -2.27], [-3.145, 0.584, -2.27], [-9.436, 2.55, -2.27], [-9.436, 0.584, -2.27], [-3.145, 0.012, -0.454], [-3.145, 3.217, -0.454], [-9.436, 0.012, -0.454], [-9.436, 3.217, -0.454], [-6.291, 0.012, -0.454], [-6.291, 3.217, -0.454], [-4.718, 2.55, 0.454], [-4.718, 0.584, 0.454], [-1.573, 2.55, 0.454], [-1.573, 0.584, 0.454], [-7.864, 2.55, 0.454], [-7.864, 0.584, 0.454], [-1.573, 0.012, 2.27], [-1.573, 3.217, 2.27], [-7.864, 0.012, 2.27], [-7.864, 3.217, 2.27], [-4.718, 0.012, 2.27], [-4.718, 3.217, 2.27], [-3.145, 2.55, 3.178], [-3.145, 0.584, 3.178], [-9.436, 2.55, 3.178], [-9.436, 0.584, 3.178], [-6.291, 2.55, 3.178], [-6.291, 0.584, 3.178], [-9.436, 0.012, 4.994], [-9.436, 3.217, 4.994], [-6.291, 0.012, 4.994], [-6.291, 3.217, 4.994], [-3.145, 0.012, 4.994], [-3.145, 3.217, 4.994], [-1.575, 2.55, 5.893], [-1.575, 0.588, 5.911], [-7.863, 2.553, 5.906], [-7.863, 0.588, 5.901], [-4.717, 2.553, 5.908], [-4.717, 0.587, 5.912], [-7.865, 5.106, 7.709], [-1.585, 3.221, 7.695], [-4.711, 5.107, 7.73], [-1.585, 5.113, 7.733], [-4.721, 3.213, 7.728], [-7.865, 3.212, 7.731], [-0.027, 2.561, 8.611], [-9.425, 0.602, 8.623], [-6.298, 0.579, 8.628], [-3.141, 2.559, 8.636], [-6.287, 2.541, 8.652], [-3.154, 0.596, 8.67], [-0.136, 3.264, 10.396], [-6.288, 5.056, 10.402], [-0.008, 5.125, 10.42], [-3.078, 3.253, 10.418], [-6.271, 3.18, 10.457], [-3.136, 5.135, 10.515], [-1.527, 0.627, 11.371], [-1.605, 2.607, 11.47], [-4.787, 0.415, 11.506], [-7.857, 0.371, 11.538], [-7.971, 2.697, 11.668], [-4.581, 2.703, 11.805], [-6.25, 0.274, 13.285], [-0.87, 0.282, 13.464], [-2.457, 2.953, 13.948], [-7.032, 2.858, 14.333], [-4.722, 2.584, 15.224], [-2.875, 0.322, 15.633], [-0.13, 2.583, 15.442], [-7.495, 0.298, 15.91], [-5.034, 0.151, 17.496], [-2.602, 2.848, 17.114], [-0.45, 0.273, 17.436], [-7.438, 2.85, 17.308], [-5.018, 2.621, 18.884], [-2.736, 0.704, 19.356], [-0.361, 2.791, 19.094], [-7.37, 0.586, 19.297], [-5.114, 0.618, 21.54], [-2.848, 3.237, 20.766], [-0.293, 0.456, 21.084], [-7.236, 3.137, 20.79]]}}], "notes_on_the_results": {"notes": ["in its cell the two crystals have mixed, so the interface isn't abrupt: the barrier there is that of the mixed layer found, and not of the contact's own crystal and face, and the interface energy includes the heat of that reaction, as far as this thin cell and short search let it go", "the search could add or remove atoms at the chemical potentials given, as if from a reservoir, and the interface energy includes what that gained; had the two crystals been their only source, with pure elements left over or the alloy's proportions shifted, the same cells would give 0.79 J/m², or less if those elements reacted in turn", "the bulk lattices, and any relaxation that isn't's, with its printed forces, are from older builds, which hold a lanthanide's 4f shell in the core by other PAW files: pslibrary's, with an added f projector"]}, "run_times": ["structure search with the learned potential PET-MAD (140 atoms): 711 s on 16 vCPUs (AMD EPYC).", "r²SCAN relaxation in our DFT code (140 atoms): 274 s on 16 vCPUs (AMD EPYC).", "r²SCAN single point of a contact's cell in our DFT code (140 atoms): 185 s on 16 vCPUs (Intel Xeon).", "r²SCAN single point of the bulk semiconductor in our DFT code (4 atoms): 4 s on 16 vCPUs (AMD EPYC).", "r²SCAN single points of the bulk references in our DFT code, 3 runs (1 to 4 atoms): 5 to 8 s each on 8 vCPUs (AMD EPYC, Intel Xeon).", "r²SCAN single points of the bulk references in our DFT code, 4 runs (1 to 4 atoms): 4 to 7 s each on 16 vCPUs (AMD EPYC, Intel Xeon)."]}